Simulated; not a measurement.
{"formula": "RbLuPo2", "space_group": "R-3m", "property": "electric field gradients and quadrupole couplings", "method": {"name": "r²SCAN+rVV10", "program": "dft", "known_error": "In our tests on 74 crystals, 83 quadrupole couplings of various elements lay typically 10% from the measured ones, and within 25% four times in five, though small ones can be far off."}, "notes": ["The gradients are for atoms at rest. Vzz is the tensor's principal value of largest size. A coupling is the size of eQVzz/h, for the isotope's tabulated quadrupole moment Q (Stone, IAEA, INDC(NDS)-0833, 2021).", "Spin–orbit coupling is left out, which can move the gradients at and beside Lu and Po. In our tests it moved some heavy elements' by next to nothing, and Bi's in Bi₂Se₃ by over half.", "We haven't compared a gradient at Po with measurement, so the known error doesn't cover it.", "The remaining notes are on the crystal's structure and ground state.", "Nearly all the compounds of Po from which the hull is built are copies of like elements' compounds, so a missing competing phase is likelier than usual.", "Without spin–orbit coupling, the gap in r²SCAN+rVV10 of a compound of Pb, Bi or Po can be far wider than the real one, as it is in PbTe and Bi₂Te₃.", "With spin–orbit coupling a gap in r²SCAN+rVV10 is usually too narrow, so it needn't be nearer the real one than the gap without."], "structure": {"cell": {"a": 4.514, "c": 25.826}, "sites": [["Rb", "3a", 0, 0, 0], ["Lu", "3b", 0, 0, 0.5], ["Po", "6c", 0, 0, 0.2335]], "relaxed_in": "r²SCAN+rVV10", "starting_structure": "a guess, made by putting other elements into another crystal's structure, with its cell estimated from like compounds, by learned potentials and a fit to DFT's volumes"}, "values": {"sites": {"Rb": {"Vzz_1e21_V_per_m2": -3.31, "asymmetry": 0.0, "Vzz_axis": "along c", "isotope": "87Rb", "quadrupole_coupling_size_MHz": 10.7, "highest_NQR_line_MHz": 5.34}, "Lu": {"Vzz_1e21_V_per_m2": -0.31, "asymmetry": 0.0, "isotope": "175Lu", "quadrupole_coupling_size_MHz": 26.3, "highest_NQR_line_MHz": 5.63}, "Po": {"Vzz_1e21_V_per_m2": -1.93, "asymmetry": 0.0}}}, "ground_state": {"method": "r²SCAN+rVV10", "program": "dft", "energy_above_hull_meV_per_atom": 0, "magnetic_order": "none"}, "run_times": {"this_property": ["r²SCAN+rVV10 single point with electric field gradients (4 atoms, 256 k-points): 26 s on 4 vCPUs (Intel Xeon)."]}}